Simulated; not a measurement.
{"formula": "CdZnTeSe", "space_group": "Cc", "property": "surface energy and band edges", "of": {"face": "(2 0 -1)", "terminations": ["ZnTe, with CdSe at 0.21 Å beneath it as cut", "CdSe, with ZnTe at 0.21 Å beneath it as cut"]}, "method": {"name": "r²SCAN+rVV10 on a slab, with HSE06 for the band edges that are marked so", "program": "dft", "known_error": "In our tests on ten faces, ionisation energies were on average 0.4 eV off in HSE06 and 0.8 in r²SCAN, and up to 1.1 and 1.7 too low (MgO), and seven faces' affinities 0.3 and 0.4 eV off on average, and up to 0.9 and 1.2; the surface energy is untested."}, "notes": ["The cut breaks 1.9 Cd–Se (2.65 Å), 1.9 Cd–Te (2.81 Å), 1.9 Zn–Se (2.46 Å) and 1.9 Zn–Te (2.63 Å) bonds per nm², for the two new faces together.", "The slab's two sides differ, so its energy and stress are their means, and any pair of numbers is in the order of the terminations.", "The slab is bare and stoichiometric. A learned potential (PET-OMat) chose its cut and starting positions, from which r²SCAN+rVV10 relaxed it, with its middle held. A reconstruction may have been missed.", "The remaining notes are on the crystal's structure and ground state.", "The gap in r²SCAN+rVV10 is typically 20 to 30% too narrow, by our tests.", "With spin–orbit coupling a gap in r²SCAN+rVV10 is usually too narrow, so it needn't be nearer the real one than the gap without."], "values": {"mean_surface_energy_J_per_m2": 0.45, "ionisation_energy_eV": [5.61, 5.63], "electron_affinity_eV": [4.31, 4.32], "ionisation_energy_hse06_eV": [5.87, 5.89], "electron_affinity_hse06_eV": [4.09, 4.11], "mean_tensile_surface_stress_averaged_over_directions_N_per_m": 0.3, "outer_atoms_move_out_from_slab_middle_A": [{"Te": 0.24, "Zn": -0.59}, {"Se": 0.14, "Cd": -0.56}]}, "structure": {"cell": {"a": 8.637, "b": 8.634, "c": 7.363, "beta": 125.16}, "sites": [["Cd", "4a", 0, 0.1352, 0], ["Zn", "4a", 0.023, 0.3875, 0.4997], ["Te", "4a", 0.1517, 0.1377, 0.7501], ["Se", "4a", 0.1255, 0.3885, 0.2497]], "relaxed_in": "r²SCAN+rVV10", "starting_structure": "a calculated one from the Open Quantum Materials Database", "slab": {"atoms": 40, "thickness_A": 21.6, "surface_cell": {"a": 7.41, "b": 7.41, "gamma": 108.7}}}, "ground_state": {"method": "r²SCAN+rVV10", "program": "dft", "energy_above_hull_meV_per_atom": 35, "magnetic_order": "none"}, "notes_on_the_results": {"notes": ["The values leave out spin–orbit coupling, which takes the crystal's gap from 1.30 to 1.14 eV, and can move both band edges."]}, "run_times": {"this_property": ["The learned potential PET-OMat, first guess at the structure, which DFT may not use (8 atoms): 8 s on 4 vCPUs (AMD EPYC).", "The learned potential PET-OMat, screening and relaxations of candidate slabs, 3 runs (at most 128 atoms): from 46 s (1 face) to 3.7 min (14 faces) on 16 vCPUs, summing to 5.3 min.", "r²SCAN+rVV10 relaxation in a fixed cell, 8 runs (9 k-points, cell with vacuum): from 30 s (24 atoms, 4 steps) to 73 s (32 atoms, 5 steps) on 16 vCPUs, summing to 7.0 min.", "r²SCAN+rVV10 single point, 9 runs: from 10 s (8 atoms, 54 k-points) to 56 s (24 atoms, 9 k-points, cell with vacuum) on 4 vCPUs (Intel Xeon), summing to 4.6 min.", "r²SCAN+rVV10 single point, 8 runs (cell with vacuum): from 11 s (24 atoms, 9 k-points) to 64 s (40 atoms, 9 k-points) on 16 vCPUs, summing to 5.9 min.", "r²SCAN+rVV10 single point with band energies, 4 runs (bands at 20 k-points, cell with vacuum): from 98 s to 2.2 min (both of those: 40 atoms, 9 k-points) on 16 vCPUs (Intel Xeon), summing to 7.8 min.", "r²SCAN+rVV10 single point with band energies, 2 runs (8 atoms, bands at 1 k-point): 10 s (32 k-points) and 16 s (75 k-points) on 4 vCPUs (Intel Xeon).", "HSE06 single point (8 atoms, 75 k-points): 13 s on 16 vCPUs (AMD EPYC).", "HSE06 single point, 4 runs (24 atoms, 4 k-points, cell with vacuum): 27 s to 1.7 min each on 16 vCPUs, summing to 4.1 min.", "Together these used 8.4 vCPU-hours.", "These runs were for 4 cuts of its faces together."]}}